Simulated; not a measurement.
{"formula": "Sr2Ag(PO4)2", "space_group": "C2/m", "property": "relaxed structure and formation energy", "method": {"name": "r²SCAN", "program": "dft", "known_error": "On oxides and halides in our tests, it missed measured formation enthalpies by 0.07 eV per atom and volumes by 1% on average. Its competing phases and elements may have used any of our builds. Put on one zero, their energies agreed within 0.13 meV per atom in nine of ten, but about one magnetic run in fifty ended in another state."}, "notes": ["A learned potential took the relaxation's first steps, and DFT finished it. No distortion of lower symmetry was looked for, except any that an order of spins or orbitals brings, so the crystal may be unstable against one.", "The hull is built from a list of measured and predicted phases of these elements, in the same method. Most of those were relaxed by a learned potential and then loosely by DFT, which in a few left the potential's cell as it was.", "In our tests the cohesive energies of 22 transition metals missed by 0.4 eV per atom on average, and a compound carries its elements' errors in proportion.", "A label such as O1 counts that element's sites, in the structure's order.", "Our list of phases has no other structure of this formula, so none was compared.", "Its gap is called direct or indirect in the zone of the magnetic cell, which is twice as large as the crystal's primitive cell and folds its bands.", "r²SCAN can choose the wrong magnetic order, or give one to a crystal that really has none."], "caution": "Some of these results are doubtful; see the notes after them.", "structure": {"cell": {"a": 11.746, "b": 5.24, "c": 6.52, "beta": 105.82}, "sites": [["Ag", "2a", 0, 0, 0], ["Sr", "4i", 0.33, 0, 0.2847], ["P", "4i", 0.3509, 0, 0.7846], ["O", "4i", 0.2286, 0, 0.6227], ["O", "4i", 0.4498, 0, 0.6754], ["O", "8j", 0.1424, 0.2636, 0.0667]], "relaxed_in": "r²SCAN", "before_relaxation": {"source": "a calculated one, made by putting other elements into a structure from the Materials Project or the Crystallography Open Database and relaxing it with the learned potential PET-OMat", "space_group": "C2/m", "cell": {"a": 11.847, "b": 5.315, "c": 6.637, "beta": 105.5}, "sites": [["Ag", "2a", 0, 0, 0], ["Sr", "4i", 0.3298, 0, 0.2852], ["P", "4i", 0.3516, 0, 0.7831], ["O", "4i", 0.2295, 0, 0.624], ["O", "4i", 0.4502, 0, 0.6736], ["O", "8j", 0.1425, 0.2644, 0.0697]]}}, "values": {"formation_energy_eV_per_atom": -2.583, "energy_above_hull_meV_per_atom": 4, "cohesive_energy_eV_per_atom": 5.35, "band_gap_eV": 0.79, "gap_is_direct": false, "least_direct_gap_eV": 0.93, "density_g_per_cm3": 4.07, "volume_Å3_per_atom": 14.85, "magnetic_order": "antiferromagnetic", "kind_of_order_is_decided_in_this_method": true, "net_moment_μB_per_formula_unit": 0.0, "dimensions_of_bonding": 3, "is_polar": false, "nearest_neighbours_Å": {"P–O": 1.52, "Ag–O": 2.12, "Sr–O": 2.53}, "neighbours": {"Ag": "4 O at 2.12 Å [AgO₄ square, angles 81 to 99°]", "Sr": "9 O at 2.53 to 2.82 Å", "P": "4 O (1 at 1.52, 1 at 1.53 and 2 at 1.56 Å)", "O1": "1 P at 1.53 Å and 3 Sr (1 at 2.78 and 2 at 2.82 Å)", "O2": "1 P at 1.52 Å and 2 Sr at 2.53 and 2.55 Å", "O3": "1 P at 1.56 Å, 1 Ag at 2.12 Å (P–O–Ag 123°) and 2 Sr at 2.66 and 2.70 Å"}, "shortest_distances_of_other_pairs_Å": {"Ag–Sr": 3.81}, "lowest_mixture_of_other_formulas": [{"formula": "Sr2P2O7", "space_group": "Pnma", "share_of_atoms": 0.423, "formation_energy_eV_per_atom": -3.023, "structure_is_from": "the Materials Project"}, {"formula": "Sr3(PO4)2", "space_group": "R-3m", "share_of_atoms": 0.333, "formation_energy_eV_per_atom": -3.162, "structure_is_from": "the Materials Project"}, {"formula": "Ag3PO4", "space_group": "C2/c", "share_of_atoms": 0.205, "formation_energy_eV_per_atom": -1.234, "structure_is_by_analogy": true}, {"formula": "O2", "space_group": "C2/m", "share_of_atoms": 0.038, "formation_energy_eV_per_atom": -0.028, "structure_is_from": "the Materials Project"}], "energy_above_that_mixture_meV_per_atom": 4}, "notes_on_the_results": {"notes": ["Through its 4 O, Ag shares edges with 2 Sr, and corners with 4 Sr and 4 P. Through its 9 O, Sr shares edges with 1 Ag, 5 Sr and 4 P, and corners with 2 Ag, 2 Sr and 1 P. Through its 4 O, P shares edges with 4 Sr, and corners with 2 Ag and 1 Sr.", "The formation energy is relative to fcc Ag, fcc Sr (ferromagnetic in r²SCAN, unlike the real metal; the moments lower that metal by about 8 meV per Sr atom), black P (measured enthalpies usually start from red P or else from white P, which lies higher) and O₂ molecules.", "The Ag₃PO₄ in the mixture lies 12 meV per atom below a measured form, which is in space group P-43n (COD 1007043).", "Without a U, the gap in r²SCAN of a compound with moments on an open d shell can be several times too narrow."]}, "run_times": {"relaxation_and_ground_state": ["The learned potential PET-MAD, first guess at the structure, which DFT may not use (13 atoms): 15 s on 4 vCPUs (AMD EPYC).", "r²SCAN single point, 3 runs (13 atoms): from 12 s (96 k-points, light settings) to 19 s (96 k-points, spin-polarised, light settings) on 4 vCPUs (AMD EPYC), summing to 44 s.", "r²SCAN single point, 10 runs (spin-polarised): from 7 s (13 atoms, 120 k-points, light settings) to 23 s (26 atoms, 108 k-points) on 16 vCPUs (AMD EPYC), summing to 2.1 min.", "r²SCAN relaxation, 2 runs (spin-polarised, 5 steps): 14 s (13 atoms, 96 k-points) and 30 s (26 atoms, 60 k-points) on 16 vCPUs (AMD EPYC).", "r²SCAN single point with band energies, 2 runs (26 atoms, 108 k-points, spin-polarised): 37 s (bands at 60 k-points) and 54 s (bands at 202 k-points) on 16 vCPUs (AMD EPYC).", "Together these used 74 vCPU-minutes."]}}